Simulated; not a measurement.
{"material": "amorphous SiO₂/largely crystalline HfO₂ with an oxide layer of Ag", "family": "dipole layers between amorphous silica and largely crystalline hafnia", "design": {"dopant": "Ag", "codopant": null, "share": 50}, "added_cations_1e14_per_cm2": {"Ag": 7.26}, "method": "Learned potentials made this structure. NEP89 quenched the two films, and PET-MAD relaxed them, and then, with every mass set to 25 u, melted the middle of the stack at 5000 K, held it at 3200 K for 4.5 ps, cooled it to 1400 K in 9 ps and then to 100 K, and relaxed it. r²SCAN at 500 eV (PAW, Γ point, dipole correction) then relaxed it for up to 12 steps, towards 0.12 eV/Å. Atoms tagged 0 stayed where the potentials put them, and those tagged 2 moved as one body. The undoped stacks' and crystalline oxides' values were calculated beforehand in the DFT code, with the same PAW files. A threshold shift is the vacuum step of a blank, which is the same stack with a layer of HfO₂, less this stack's.", "check_against_measurements": "This method missed its check: for six elements, differences between mean shifts were 0.32 V off, where 0.25 was allowed and predicting no change gives 0.44. That supports a large change's direction, and not its size. The other quantities are unchecked. No measured shift was compared for Ag.", "limits": "There is no silicon channel, gate metal or fixed charge, and the layer was put at the interface by hand. The potentials have no explicit long-range electrostatics. PET-MAD's energies favour large dipoles more than r²SCAN's do, so it probably exaggerates differences between layers. The slab's free faces can set its gap. The melt's height is fixed by an assumed volume for each oxide, which the added thickness mostly repeats.", "note": "This is one small glass. Its step scatters from glass to glass by 0.6 to 1.2 V, depending on the layer, so only the mean of many is a prediction. A state's shares are as the DFT code divides it among the atoms, and another division would give other shares.", "zero_of_the_shifts": "The blank only adds HfO₂ to HfO₂, which should shift nothing, yet its vacuum step lies 0.26 ± 0.05 V from that of the stack with no layer, for an unknown cause. So the zero of these shifts is unsure by about that much, and those from the blank were mostly more negative than the measured ones.", "threshold_shift_of_all_cells_V": {"mean": -0.943, "standard_error": 0.082, "cells": 121, "mean_from_the_stack_with_no_layer": -0.669}, "r2SCAN": {"vacuum_step_hafnia_less_silica_eV": -0.414, "slab_gap_eV": 2.163, "highest_filled_state_shares": {"Si": 0.02, "O": 0.38, "Hf": 0.01, "Ag": 0.59}, "lowest_empty_state_shares": {"Si": 0.04, "O": 0.42, "Hf": 0.01, "Ag": 0.53}, "threshold_shift_V": -1.891, "largest_force_left_eV_per_angstrom": 0.061, "dopants": {"Ag": {"effective_coordination_number": 2.77, "oxygen_bond_angstrom": 2.278, "share_of_its_oxygens_on_Si": 0.83, "share_of_its_oxygens_on_Hf": 0.44}}, "Si_O_Si_bridges": 41, "oxygens_on_one_Si": 14, "O_O_bonds": 0}, "structure_from_the_learned_potentials": {"cell_angstrom": [10.5, 10.5, 28.0], "elements": "Si O Si Si Si O O Si O O Si O O O O O Si O Si O O O O Si O Si Si O O O O Si O O O Si Si Si O O O Si Si Si Si O Si O O O O O O Si O O Si O O O O O O O O O Si O O Si O O Hf Hf O O O O Hf O Hf O O O O O O O Hf O O O O Hf Hf O O O Hf Hf O O Hf Hf O O O Hf O O O O O O O Hf Hf O Hf O O O O O O O O Hf O Hf O Hf Hf O O Hf O Hf O Hf O Hf Hf O O Ag Ag Ag O Ag O Ag Ag O Ag Ag", "tags": "000101000001100001110101011000110100001110110110101011000011010011101011212221211122111211212222122122212211221122212211112211121211211221221111111111111111", "positions_angstrom": [[4.517, 4.554, 6.049], [3.075, 4.313, 6.742], [4.161, 9.939, 6.066], [5.001, 1.355, 15.899], [8.043, 7.101, 6.132], [4.321, 0.607, 10.117], [4.951, 3.144, 5.392], [3.866, 0.668, 8.547], [1.1, 3.578, 8.409], [8.564, 9.489, 8.498], [5.426, 1.963, 6.41], [9.349, 0.091, 10.931], [10.039, 4.88, 12.74], [9.339, 2.092, 8.137], [1.422, 2.11, 6.302], [8.844, 5.83, 5.535], [1.598, 0.598, 6.882], [8.0, 8.36, 13.201], [5.693, 0.37, 11.035], [6.917, 0.364, 9.975], [9.036, 8.365, 6.194], [3.588, 6.592, 10.797], [6.899, 2.22, 6.975], [10.151, 5.34, 14.294], [2.257, 0.732, 8.361], [5.113, 6.018, 10.988], [8.22, 9.875, 10.016], [7.51, 6.721, 7.629], [4.508, 1.939, 7.763], [8.569, 0.456, 6.24], [9.944, 3.758, 10.325], [8.539, 8.0, 14.725], [5.689, 4.797, 7.156], [10.338, 4.159, 15.352], [2.621, 10.382, 5.847], [6.006, 6.187, 7.928], [9.541, 4.578, 6.251], [8.461, 1.982, 6.756], [5.151, 4.562, 11.617], [6.022, 6.957, 12.02], [0.225, 0.032, 13.208], [9.264, 9.726, 7.03], [6.727, 1.714, 13.474], [2.402, 6.162, 15.459], [1.624, 3.633, 6.856], [9.824, 2.295, 12.402], [9.494, 0.719, 12.46], [5.227, 0.574, 5.594], [4.785, 10.494, 16.812], [0.638, 4.596, 5.992], [6.985, 3.182, 13.96], [5.017, 7.252, 7.207], [7.783, 8.453, 10.653], [6.912, 8.308, 12.009], [9.304, 4.631, 7.884], [4.519, 5.859, 5.058], [5.155, 7.275, 5.581], [0.322, 10.137, 7.075], [5.781, 2.207, 17.082], [5.777, 9.508, 11.923], [6.736, 7.377, 5.197], [1.802, 5.516, 16.871], [4.384, 8.617, 5.16], [4.37, 9.854, 7.706], [9.01, 6.426, 14.61], [1.171, 6.15, 14.321], [0.035, 3.602, 11.86], [8.979, 3.137, 5.734], [5.818, 0.907, 14.605], [10.008, 3.449, 8.769], [5.762, 1.598, 12.086], [5.807, 6.081, 9.503], [3.447, 2.866, 21.422], [1.648, 6.545, 18.815], [8.69, 1.455, 20.937], [3.449, 1.493, 22.896], [1.7, 3.983, 21.12], [9.833, 8.778, 15.351], [10.448, 2.869, 21.417], [6.911, 2.569, 19.316], [5.151, 1.165, 18.85], [6.904, 5.289, 19.174], [5.196, 1.455, 20.936], [3.445, 6.753, 22.867], [1.588, 8.003, 17.419], [10.433, 7.84, 19.288], [8.005, 0.73, 13.152], [1.702, 9.24, 21.108], [5.158, 6.399, 18.798], [3.354, 5.318, 18.838], [6.948, 4.314, 22.94], [0.018, 5.288, 18.834], [3.444, 4.311, 22.942], [10.451, 8.123, 21.388], [5.196, 5.461, 22.506], [8.696, 3.98, 21.125], [8.741, 7.793, 17.482], [3.453, 9.549, 22.926], [8.7, 0.199, 22.514], [10.334, 9.132, 17.45], [5.195, 3.981, 21.13], [10.45, 4.314, 22.935], [6.95, 8.12, 21.392], [3.355, 3.97, 17.214], [10.447, 6.753, 22.86], [5.193, 6.708, 20.914], [3.565, 2.607, 18.978], [8.702, 6.392, 18.861], [5.205, 9.238, 21.111], [1.7, 6.713, 20.91], [3.062, 7.638, 15.364], [8.538, 5.072, 17.27], [6.945, 1.495, 22.897], [10.452, 9.551, 22.926], [10.449, 1.494, 22.887], [8.681, 1.157, 18.795], [3.452, 8.121, 21.39], [6.945, 6.754, 22.869], [6.994, 3.857, 17.717], [1.578, 2.844, 17.304], [3.463, 4.952, 15.229], [6.782, 0.006, 18.907], [8.692, 6.71, 20.911], [6.954, 9.55, 22.931], [8.678, 2.557, 17.34], [1.701, 10.489, 17.042], [8.606, 10.301, 17.258], [1.699, 5.461, 22.499], [10.476, 0.082, 18.929], [6.945, 2.867, 21.423], [10.423, 2.57, 19.246], [7.039, 8.938, 17.524], [8.697, 5.461, 22.501], [5.127, 7.93, 17.42], [6.943, 7.793, 19.246], [5.202, 0.199, 22.515], [1.703, 1.457, 20.934], [10.254, 3.849, 17.376], [8.7, 9.238, 21.109], [1.703, 0.199, 22.512], [5.27, 4.862, 17.274], [1.66, 1.315, 18.708], [3.331, 9.079, 17.546], [3.401, 7.842, 19.25], [3.41, 0.024, 18.998], [5.255, 4.511, 13.92], [2.558, 2.909, 13.873], [1.25, 8.685, 13.958], [3.698, 2.292, 15.692], [3.778, 2.916, 11.304], [1.647, 3.524, 11.921], [2.348, 6.419, 12.474], [2.425, 4.956, 9.861], [7.158, 8.267, 15.558], [1.09, 0.749, 15.061], [5.228, 7.484, 14.751]]}, "structure_after_r2SCAN": {"cell_angstrom": [10.5, 10.5, 28.0], "elements": "Si O Si Si Si O O Si O O Si O O O O O Si O Si O O O O Si O Si Si O O O O Si O O O Si Si Si O O O Si Si Si Si O Si O O O O O O Si O O Si O O O O O O O O O Si O O Si O O Hf Hf O O O O Hf O Hf O O O O O O O Hf O O O O Hf Hf O O O Hf Hf O O Hf Hf O O O Hf O O O O O O O Hf Hf O Hf O O O O O O O O Hf O Hf O Hf Hf O O Hf O Hf O Hf O Hf Hf O O Ag Ag Ag O Ag O Ag Ag O Ag Ag", "tags": "000101000001100001110101011000110100001110110110101011000011010011101011212221211122111211212222122122212211221122212211112211121211211221221111111111111111", "positions_angstrom": [[4.517, 4.554, 6.049], [3.075, 4.313, 6.742], [4.161, 9.939, 6.066], [4.342, 0.57, 15.656], [8.043, 7.101, 6.132], [4.238, 0.629, 10.127], [4.951, 3.144, 5.392], [3.866, 0.668, 8.547], [1.1, 3.578, 8.409], [8.564, 9.489, 8.498], [5.426, 1.963, 6.41], [9.056, -0.322, 11.1], [9.495, 4.471, 12.643], [9.339, 2.092, 8.137], [1.422, 2.11, 6.302], [8.844, 5.83, 5.535], [1.598, 0.598, 6.882], [7.743, 8.117, 13.024], [5.584, 0.328, 11.054], [6.791, 0.288, 9.966], [9.036, 8.365, 6.194], [3.402, 6.325, 10.811], [6.899, 2.22, 6.975], [9.552, 4.89, 14.2], [2.257, 0.732, 8.361], [4.951, 5.812, 10.925], [8.009, 9.69, 9.989], [7.51, 6.721, 7.629], [4.508, 1.939, 7.763], [8.569, 0.456, 6.24], [9.806, 3.661, 10.294], [7.996, 7.529, 14.547], [5.689, 4.797, 7.156], [9.702, 3.629, 15.169], [2.621, 10.382, 5.847], [6.006, 6.187, 7.928], [9.541, 4.578, 6.251], [8.461, 1.982, 6.756], [5.125, 4.326, 11.463], [5.712, 6.816, 11.988], [-0.12, -0.308, 13.369], [9.264, 9.726, 7.03], [6.367, 1.35, 13.702], [1.797, 5.53, 15.316], [1.624, 3.633, 6.856], [9.695, 1.904, 12.191], [9.215, 0.411, 12.564], [5.227, 0.574, 5.594], [4.012, 9.669, 16.432], [0.638, 4.596, 5.992], [6.342, 2.671, 14.595], [5.017, 7.252, 7.207], [7.407, 8.255, 10.446], [6.627, 8.136, 11.87], [9.304, 4.631, 7.884], [4.519, 5.859, 5.058], [5.155, 7.275, 5.581], [0.322, 10.137, 7.075], [5.059, 1.359, 16.902], [5.577, 9.407, 11.837], [6.736, 7.377, 5.197], [1.244, 4.742, 16.671], [4.384, 8.617, 5.16], [4.37, 9.854, 7.706], [8.345, 5.927, 14.426], [0.535, 5.701, 14.266], [-0.234, 3.328, 11.821], [8.979, 3.137, 5.734], [5.339, 0.27, 14.431], [10.008, 3.449, 8.769], [5.66, 1.498, 12.168], [5.688, 6.033, 9.477], [2.724, 2.07, 21.168], [0.956, 5.747, 18.583], [7.967, 0.659, 20.683], [2.726, 0.697, 22.643], [0.977, 3.188, 20.866], [9.287, 8.216, 15.233], [9.725, 2.073, 21.164], [6.229, 1.804, 19.035], [4.429, 0.37, 18.636], [6.196, 4.483, 18.836], [4.472, 0.659, 20.682], [2.722, 5.957, 22.614], [0.87, 7.16, 17.154], [9.719, 7.045, 19.044], [7.785, 0.605, 13.351], [0.979, 8.444, 20.854], [4.474, 5.593, 18.552], [2.673, 4.512, 18.666], [6.224, 3.518, 22.687], [-0.678, 4.507, 18.56], [2.721, 3.515, 22.689], [9.728, 7.327, 21.135], [4.472, 4.666, 22.252], [7.973, 3.184, 20.872], [8.023, 6.99, 17.199], [2.73, 8.753, 22.673], [7.977, -0.597, 22.26], [9.661, 8.371, 17.295], [4.472, 3.185, 20.877], [9.726, 3.518, 22.681], [6.227, 7.324, 21.139], [2.678, 3.2, 17.027], [9.724, 5.957, 22.606], [4.47, 5.912, 20.66], [2.816, 1.831, 18.735], [7.98, 5.599, 18.592], [4.482, 8.442, 20.858], [0.977, 5.917, 20.656], [2.496, 7.021, 15.268], [7.849, 4.278, 17.006], [6.222, 0.699, 22.644], [9.729, 8.755, 22.673], [9.726, 0.698, 22.634], [7.95, 0.402, 18.557], [2.728, 7.325, 21.136], [6.222, 5.958, 22.615], [6.294, 3.046, 17.32], [0.864, 2.012, 16.99], [2.843, 4.353, 14.932], [6.022, -0.803, 18.656], [7.968, 5.914, 20.657], [6.231, 8.754, 22.678], [7.999, 1.747, 17.049], [0.969, 9.637, 16.907], [7.906, 9.512, 17.098], [0.976, 4.666, 22.245], [9.754, -0.678, 18.768], [6.222, 2.071, 21.17], [9.714, 1.807, 18.986], [6.34, 8.153, 17.284], [7.974, 4.665, 22.247], [4.469, 7.114, 17.167], [6.247, 6.988, 19.008], [4.479, -0.597, 22.262], [0.98, 0.661, 20.681], [9.534, 3.074, 17.13], [7.977, 8.442, 20.855], [0.98, -0.597, 22.259], [4.536, 4.056, 17.004], [0.947, 0.498, 18.49], [2.622, 8.268, 17.276], [2.69, 7.054, 18.986], [2.733, -0.76, 18.751], [4.762, 4.11, 13.729], [2.143, 2.345, 13.643], [0.898, 8.375, 14.107], [3.082, 1.565, 15.429], [3.528, 2.87, 11.284], [1.37, 3.425, 11.923], [2.097, 5.963, 12.513], [2.267, 4.928, 9.735], [6.533, 7.761, 15.243], [0.45, 0.715, 15.14], [4.6, 6.932, 14.401]]}, "run_times": ["melt and quench of 2 cells with the learned potential PET-MAD, 64 runs (156 atoms): 2,082 to 5,046 s each on 4 vCPUs (AMD EPYC, Intel Xeon).", "r²SCAN relaxation, 124 runs (156 atoms): 103 to 966 s each on 16 vCPUs (AMD EPYC, Intel Xeon).", "HSE06 single point, 4 runs (156 atoms): 426 to 676 s each on 16 vCPUs (AMD EPYC, Intel Xeon)."]}